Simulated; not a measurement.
{"formula": "ZnNpBr6", "space_group": "P-31m", "property": "magnetic ground state among collinear orders", "method": {"name": "r²SCAN+rVV10", "program": "dft", "known_error": "On compounds of Ce, Yb and the actinides in our tests, it told rightly whether a magnet has a net moment or is an antiferromagnet in 29 of 41, and gave moments to 30 of 43 that have no magnetic order."}, "notes": ["The moments are spins alone, and a site's is that within a sphere whose radius is about 0.4 of its atom's shortest bond.", "The values with spin–orbit coupling rest on a further run, with no atom moved and the spins started along c. All the others leave it out. A small change in an actinide's spin doesn't show that the coupling matters little.", "A partly filled 5f shell has several states in r²SCAN, and a calculation can end in one that is up to 0.1 eV per atom above the lowest, with another gap and another ranking of the magnetic orders.", "The moments on neptunium are the spins alone, without the orbital moment, which opposes the spin and is usually as large or larger. The real moments on neptunium, and their order, may be quite different, or they may vanish.", "r²SCAN puts the filled 5f levels of neptunium too high and the empty ones too low, so the real gap may be much wider than r²SCAN's, as it was by 1.5 to 2 eV in our tests of three dioxides."], "caution": "Some of these results are doubtful; see the notes after them.", "values": {"magnetic_order": "antiferromagnetic", "kind_of_order_is_decided_in_this_method": true, "net_moment_μB_per_formula_unit": 0.0, "site_moments_μB": {"Np": [2.97, -2.97]}, "with_spin_orbit": {"sizes_of_spin_moments_μB": {"Np": 2.82}}, "without_it_on_the_same_k_points": {"sizes_of_spin_moments_μB": {"Np": 2.97}}, "list_of_orders": [{"order": "the ground state's order (spins opposed in all of the Np–Np pairs at 6.62 Å and none at 6.65 Å)", "energy_meV_per_magnetic_atom": -1.3}, {"order": "spins opposed in all of the Np–Np pairs at 6.62 Å and 2/3 at 6.65 Å", "energy_meV_per_magnetic_atom": -1.1}, {"order": "spins opposed in none of the Np–Np pairs at 6.62 Å and 2/3 at 6.65 Å", "energy_meV_per_magnetic_atom": -0.7}, {"order": "parallel spins", "energy_meV_per_magnetic_atom": 0}]}, "structure": {"cell": {"a": 6.651, "c": 6.624}, "sites": [["Zn", "1a", 0, 0, 0], ["Np", "1b", 0, 0, 0.5], ["Br", "6k", 0.3201, 0, 0.2342]], "relaxed_in": "r²SCAN+rVV10", "starting_structure": "a calculated one from the Alexandria database"}, "ground_state": {"method": "r²SCAN+rVV10", "program": "dft", "energy_above_hull_meV_per_atom": 39}, "notes_on_the_results": {"notes": ["By their coarse meshes of k-points, the list's energies can be several meV off.", "The crystal's relaxation began in space group C2/m with 8 atoms in the primitive cell, and ended within 0.03 Å of the higher symmetry of space group P-31m.", "Spins are opposed in all of the Np–Np pairs at 6.62 Å and in none at 6.65 Å. The spins form alternating (001) layers, 6.6 Å apart. With its spins parallel, the net moment is 3.00 μB per formula unit, which counts the spin outside the spheres too.", "This is the lowest state found from nine collinear starts. The list's distances and energies, per Np, are from rougher runs with fewer k-points, on the structure relaxed from parallel spins. With the two compared states relaxed and with the full k-points, this state lies 1.3 meV per Np below parallel spins. The list leaves out the state without moments, which lies at +2411."]}}